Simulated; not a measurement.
{"formula": "LaCO", "space_group": "C2/m", "property": "a calculation that gave no result", "of": {"calculation": "a search for hops corrected by DFT", "settings": {"ion": "La", "by": "vacancy", "directions": 1}}, "method": {"name": "a search for hops corrected by DFT, for the crystal as relaxed in r²SCAN", "program": "UPET 0.3.1, and the DFT code"}, "notes": ["The remaining notes are on the crystal's structure and ground state.", "The gap in r²SCAN is typically 20 to 30% too narrow, by our tests."], "structure": {"cell": {"a": 7.087, "b": 4.003, "c": 7.351, "beta": 95.47}, "sites": [["La", "4i", 0.184, 0, 0.2077], ["C", "4i", 0.4594, 0, 0.5718], ["O", "4i", 0.1524, 0, 0.8794]], "relaxed_in": "r²SCAN", "starting_structure": "a calculated one from the Materials Project"}, "ground_state": {"method": "r²SCAN", "program": "dft", "energy_above_hull_meV_per_atom": 34, "magnetic_order": "none"}, "notes_on_the_results": {"notes": ["No barrier is given for La by vacancies, since DFT didn't settle the saddle in 10 steps from the learned potential's structure. The search ran in the learned potential PET-MAD, in a supercell of 48 atoms that repeats every 9.7 Å, with the crystal's lattice held. The vacancy is made by removing La³⁺, against a uniform background charge. A real vacancy may take a lower charge than that. Energies are counted from the vacancy's lowest form, and the potential's values, in the same supercell, are in brackets. Those values and all of the potential's other figures below come from structures that the potential relaxed and DFT didn't. The hops calculated in r²SCAN are one of 4.07 Å along ⟨110⟩, with its saddle at 2.86 eV (2.70); one of 4.00 Å along b, at 3.02 eV (2.69). DFT's steps broke off before they had settled the saddle at 3.02 eV, so that energy is only the last step's, and is no result. The potential's own energies, on structures that it relaxed and DFT didn't, give 2.69 eV in this supercell. Taken as they stand, DFT's give a path in the ab plane at 2.86 eV. That figure comes from a run that broke down, so it is no result. In the supercell the potential has 2.70 eV for the saddle that limits its own easiest path, and on the same structures, with no atom moved, a second potential, PET-OMat, has 2.76 eV."]}, "run_times": {"this_calculation": ["The learned potential PET-MAD, relaxations and nudged elastic bands for a vacancy's hops, then single points of the smaller cell in PET-OMat (47 atoms, at least 6 paths, minima and saddles relaxed again with 287 atoms): 6.3 min on 16 vCPUs (Intel Xeon).", "The learned potential PET-MAD, finite-difference Hessian to precondition DFT's steps, 3 runs (47 atoms): 40 to 50 s each on 4 vCPUs (AMD EPYC), summing to 2.3 min.", "r²SCAN single point, 19 runs (47 atoms, 1 k-point, charged cell): 13 to 18 s each on 4 vCPUs (AMD EPYC), summing to 4.8 min.", "Together these used 2.2 vCPU-hours."]}}